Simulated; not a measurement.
{"formula": "NpB6", "space_group": "Pm-3m", "property": "relaxed structure and formation energy", "method": {"name": "r²SCAN", "program": "dft", "known_error": "On compounds of Pa to Cm in our tests, with or without rVV10, it missed over 50 measured formation enthalpies by 0.07 to 0.08 eV per atom and 147 volumes by 2.2% on average."}, "notes": ["A learned potential took the relaxation's first steps, and DFT finished it. No distortion of lower symmetry was looked for, except any that an order of spins or orbitals brings, so the crystal may be unstable against one.", "The values with spin–orbit coupling rest on a further run, with no atom moved and the spins started along c. All the others leave it out. With Pa to Cm we haven't tested the coupling's effect on the formation energy, which can differ much between functionals.", "The hull is built from a list of measured and predicted phases of these elements, in the same method. Most of those were relaxed by a learned potential and then loosely by DFT, which in a few left the potential's cell as it was.", "In our tests the cohesive energies of Th to Cm missed by up to 1 eV per atom.", "The states at the Fermi level are averaged over about 0.1 eV.", "Our list of phases has no other structure of this formula, so none was compared.", "A partly filled 5f shell has several states in r²SCAN, and a calculation can end in one that is up to 0.1 eV per atom above the lowest, with another gap and another ranking of the magnetic orders. In our tests, r²SCAN's volumes for metals with moments on uranium, plutonium or americium ran from 6% too small to 15% too large.", "The moments on neptunium are the spins alone, without the orbital moment, which opposes the spin and is usually as large or larger. The real moments on neptunium, and their order, may be quite different, and in many such metals they vanish.", "Neptunium has no stable isotope, so this crystal is radioactive.", "r²SCAN can give a metal moments that are too large, or that the real one lacks, and can choose the wrong order."], "caution": "Some of these results are doubtful; see the notes after them.", "values": {"formation_energy_eV_per_atom": -0.469, "energy_above_hull_meV_per_atom": 0, "cohesive_energy_eV_per_atom": 6.4, "band_gap_eV": 0.0, "states_at_fermi_level_per_eV_per_atom": 0.25, "unenhanced_sommerfeld_coefficient_mJ_per_K2_per_mol_of_atoms": 0.59, "density_g_per_cm3": 7.25, "volume_Å3_per_atom": 9.87, "magnetic_order": "antiferromagnetic", "kind_of_order_is_decided_in_this_method": false, "net_moment_μB_per_formula_unit": 0.0, "formation_energy_with_spin_orbit_eV_per_atom": -0.436, "band_gap_with_spin_orbit_eV": 0.0, "states_at_fermi_level_with_spin_orbit_per_eV_per_atom": 0.23, "dimensions_of_bonding": 3, "is_polar": false, "nearest_neighbours_Å": {"B–B": 1.63, "Np–B": 3.01}, "neighbours": {"Np": "24 B at 3.01 Å", "B": "5 B (1 at 1.63 and 4 at 1.75 Å) and 4 Np at 3.01 Å"}, "lowest_mixture_of_other_formulas": [{"formula": "NpB4", "space_group": "P4/mbm", "share_of_atoms": 0.536, "formation_energy_eV_per_atom": -0.598, "structure_is_from": "the Materials Project"}, {"formula": "NpB12", "space_group": "Fm-3m", "share_of_atoms": 0.464, "formation_energy_eV_per_atom": -0.262, "structure_is_from": "the Materials Project"}], "energy_above_that_mixture_meV_per_atom": -27}, "structure": {"cell": {"a": 4.104}, "sites": [["Np", "1a", 0, 0, 0], ["B", "6f", 0.1987, 0.5, 0.5]], "relaxed_in": "r²SCAN", "before_relaxation": {"source": "a calculated one from the Materials Project", "space_group": "Pm-3m", "cell": {"a": 4.102}, "sites": [["Np", "1a", 0, 0, 0], ["B", "6f", 0.1985, 0.5, 0.5]]}}, "notes_on_the_results": {"notes": ["The formation energy is relative to α-Np and α-rhombohedral B.", "The relaxed crystal is itself among the listed phases, one from the Materials Project, and the Materials Project or the COD lists a sample in its space group.", "It has no gap, as the valence and conduction bands overlap, by at least 0.50 eV. DFT can miss strong correlation in the 5f bands of neptunium, so the real states at the Fermi level may be quite different.", "With spin–orbit coupling it has no gap, as the valence and conduction bands overlap by at least 0.48 eV. Without it there is none, as they overlap by at least 0.50 eV. The two overlaps come from different k-points, so a change in them needn't all be the coupling's.", "Its orders lie further apart than couplings of spins could put them, mostly by their fillings of the 5f orbitals, so the order is in doubt."]}, "run_times": {"relaxation_and_ground_state": ["r²SCAN single point, 8 runs (spin-polarised): from 3 s (7 atoms, 128 k-points) to 38 s (14 atoms, 432 k-points, light settings) on 4 vCPUs (AMD EPYC), summing to 1.9 min.", "r²SCAN single point, 2 runs (14 atoms, 648 k-points, spin-polarised): 9 to 13 s each on 16 vCPUs (AMD EPYC).", "r²SCAN relaxation (7 atoms, 9×9×9 k-mesh, spin-polarised, 7 steps): 31 s on 4 vCPUs (AMD EPYC).", "r²SCAN relaxation, 2 runs (14 atoms, 294 k-points, spin-polarised, 4 steps): 17 to 27 s each on 16 vCPUs (AMD EPYC).", "r²SCAN single point with band energies, 3 runs (14 atoms, 648 k-points, spin-polarised): from 10 s (bands at 6 k-points) to 17 s (bands at 486 k-points) on 16 vCPUs (AMD EPYC), summing to 41 s.", "r²SCAN single point with density of states (14 atoms, 128 k-points, 1,024-point k-mesh for the density of states, spin-polarised): 9 s on 16 vCPUs (AMD EPYC).", "r²SCAN+SOC single point with density of states (14 atoms, 128 k-points, 1,024-point k-mesh for the density of states): 49 s on 16 vCPUs (AMD EPYC).", "r²SCAN+SOC single point with band energies (14 atoms, 128 k-points, bands at 12 k-points): 36 s on 16 vCPUs (AMD EPYC).", "Together these used 63 vCPU-minutes."]}}